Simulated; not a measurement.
{"formula": "BC9N2Br2Cl5F2", "space_group": "P-1", "property": "effective masses", "method": {"name": "r²SCAN+rVV10 without spin–orbit coupling or phonons, as the bare bands' conductivity masses, averaged over each edge's carriers at 300 K", "program": "The DFT code and BoltzTraP2 26.3.1"}, "notes": ["A carrier's mass is the harmonic mean over directions.", "The distance to the next band is the least at one k-point, among the states within 0.1 eV of the edge.", "A density-of-states mass gives the effective density of states at 300 K, and can lie under the conductivity mass where a band isn't parabolic.", "Coordinates of k are in the reciprocal axes of the conventional cell."], "caution": "The crystal's structure or ground state is in some doubt; see the notes after the results.", "structure": {"cell": {"a": 8.784, "b": 9.033, "c": 9.602, "alpha": 97.52, "beta": 105.86, "gamma": 107.38}, "sites": [["B", "2i", 0.2339, 0.0172, 0.2896], ["C", "2i", 0.228, 0.7963, 0.0853], ["C", "2i", 0.3391, 0.7478, 0.0255], ["C", "2i", 0.3483, 0.675, 0.4552], ["C", "2i", 0.3777, 0.2478, 0.5249], ["C", "2i", 0.3964, 0.8999, 0.6766], ["C", "2i", 0.4424, 0.8104, 0.5757], ["C", "2i", 0.4623, 0.6388, 0.3935], ["C", "2i", 0.4851, 0.9666, 0.214], ["C", "2i", 0.5008, 0.8551, 0.1046], ["N", "2i", 0.3142, 0.9247, 0.1988], ["N", "2i", 0.3885, 0.1459, 0.4161], ["Br", "2i", 0.1195, 0.5583, 0.3782], ["Br", "2i", 0.3091, 0.1576, 0.9377], ["Cl", "2i", 0.0164, 0.712, 0.0219], ["Cl", "2i", 0.1908, 0.8464, 0.6668], ["Cl", "2i", 0.1961, 0.2347, 0.5579], ["Cl", "2i", 0.2846, 0.586, 0.8868], ["Cl", "2i", 0.42, 0.4869, 0.2489], ["F", "2i", 0.1429, 0.0906, 0.2008], ["F", "2i", 0.1347, 0.9146, 0.3503]], "relaxed_in": "r²SCAN+rVV10", "starting_structure": "a measured one from the Crystallography Open Database"}, "values": {"electron_mass_mₑ": 8.8, "electron_masses_by_direction_mₑ": {"at 17° from b": 4.5, "at 18° from the normal to the bc plane": 15, "at 13° from the normal to the ab plane": 20}, "electron_density_of_states_mass_mₑ": 6.5, "effective_density_of_conduction_states_at_300_K_per_cm3": 4.2e+20, "conduction_bottom_at": "zone-boundary point k = (0.5, 0, 0)", "distance_to_the_next_conduction_band_eV": 0.02, "hole_mass_mₑ": 9.0, "hole_masses_by_direction_mₑ": {"at 11° from [111]": 4.6, "at 4° from [11−1]": 12, "at 14° from [1−10]": 36}, "hole_density_of_states_mass_mₑ": 7.8, "effective_density_of_valence_states_at_300_K_per_cm3": 5.5e+20, "valence_top_at": "zone-boundary point k = (0.5, 0, −0.5)", "distance_to_the_next_valence_band_eV": 0.08}, "ground_state": {"method": "r²SCAN+rVV10", "program": "dft", "energy_above_hull_meV_per_atom": 133, "magnetic_order": "none"}, "notes_on_the_results": {"notes": ["The remaining notes are on the crystal's structure and ground state.", "In our tests on crystals of molecules, so narrow a gap in r²SCAN+rVV10 was typically 25 to 40% narrower than HSE06's, which may itself be too narrow."], "on_the_method": {"known_error": "We have no test on crystals of molecules or on bands as narrow as its electrons' and holes', whose masses depend strongly on the functional, and whose real carriers often hop as small polarons."}}, "run_times": {"this_property": ["r²SCAN+rVV10 single point with band energies, 5 runs (42 atoms, 18 k-points): from 15 s (bands at 1 k-point) to 2.9 min (bands at 320 k-points) on 16 vCPUs (Intel Xeon), summing to 7.1 min.", "BoltzTraP2, band interpolation and Boltzmann transport (42 atoms, 4 bands, 304 irreducible k-points): 4 s on 4 vCPUs (Intel Xeon).", "Together these used 1.9 vCPU-hours."]}}